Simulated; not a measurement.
{"formula": "MgP", "space_group": "P4_2/mnm", "property": "large polarons", "method": {"name": "r²SCAN, by Fröhlich's model and Feynman's solution of it, from the band masses, the Born charges and the vibrations at Γ", "program": "dft", "known_error": "In our tests on six simple semiconductors and halides, the electrons' coupling lay within 20% of the value that follows from measurements in five (listed by Devreese, arXiv:cond-mat/0004497) and was half of it in CuCl (whose measured phonon we took from memory), and holes, edges of d or f bands and compounds of Pb, Bi or Po weren't tested."}, "notes": ["Masses are in electron masses, at the polar phonons' energy from each band edge, and α is the Fröhlich coupling. The model leaves out short-range forces, which can trap a carrier whatever its α.", "Here k is in the reciprocal vectors of the cell that is given."], "caution": "Some of these results are doubtful; see the notes after them.", "structure": {"cell": {"a": 5.305, "c": 6.412}, "sites": [["Mg", "4d", 0, 0.5, 0.25], ["P", "4f", 0.1488, 0.1488, 0]], "relaxed_in": "r²SCAN", "starting_structure": "a calculated one from the Alexandria database"}, "values": {"electron_frohlich_coupling": 0.446, "electron_polaron_binding_meV": 20, "electron_polaron_mass_m_e": 0.34, "hole_frohlich_coupling": 0.656, "hole_polaron_binding_meV": 30, "hole_polaron_mass_m_e": 0.61, "mean_longitudinal_polar_phonon_meV": 44}, "ground_state": {"method": "r²SCAN", "program": "dft", "energy_above_hull_meV_per_atom": 76, "magnetic_order": "none"}, "notes_on_the_results": {"notes": ["ε∞ is 6.64 and ε₀ is 9.47, and 1/ε∞ − 1/ε₀, as a mean over directions, is 0.0450. The longitudinal polar modes that screen most lie at about 47 meV.", "Electrons, at a point near k = (0.25, 0.25, 0): the conductivity mass is 0.32, and α uses ⟨√m⟩² = 0.32. Summed over the polar modes, α is 0.45, and with a mean phonon of 44 meV the length √(ħ/2mω) is 16.4 Å. The polaron is bound by 20.0 meV, and its mass is 0.34.", "Holes, at A: the conductivity mass is 0.51, and α uses ⟨√m⟩² = 0.68, over 2 bands. Summed over the polar modes, α is 0.66, and with a mean phonon of 45 meV the length √(ħ/2mω) is 11.2 Å. The polaron is bound by 29.7 meV, and its mass is 0.61. With the band's anisotropy, the coupling is taken to add to the polaron's mass as α = 0.98 would in a round band. By direction and band, the masses run from about 0.21 to 8.0 or more, so one mass stands for them only roughly. At 0.49 Å⁻¹ from this edge the band is still within 0.01 eV of it, where even the heaviest fitted mass would put it 0.11 eV away. So the band is flatter along that way than the model takes it to be, or has another valley there, and these carriers' values are rough.", "With so narrow a calculated gap, ε∞ and a light band's mass can be far off, and the polarons' values with them.", "The remaining notes are on the crystal's structure and ground state.", "At its size, the gap in r²SCAN is typically 20 to 40% too narrow, by our tests, and can be under half the real one."]}, "run_times": {"this_property": ["r²SCAN DFPT Γ-point phonons, permittivity and Born charges with their ground state (8 atoms, 5×5×5 k-mesh, further k-points of its own for the field's response): 37 s on 16 vCPUs (Intel Xeon).", "r²SCAN single point with band energies, 3 runs (8 atoms, 54 k-points): from 8 s (bands at 1 k-point) to 17 s (bands at 49 k-points) on 4 vCPUs (Intel Xeon), summing to 35 s.", "Together these used 12 vCPU-minutes."]}}